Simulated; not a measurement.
{"formula": "BaPr2ZnS5", "space_group": "I4/mcm", "property": "phonon spectrum", "method": {"name": "harmonic phonons by finite displacements in r²SCAN", "program": "Our DFT code for the forces and phonopy 4.13 for the interpolation, with our own scripts for the force constants and sums", "known_error": "In our tests of r²SCAN on insulators without moments, the highest optical frequency at Γ, without any longitudinal shift, was typically 1.3% from the measured one (91 crystals) and the entropy at 298 K 1.2% (62), with nine in ten within about 6 and 4%, but one soft polar mode was 30% too low."}, "notes": ["The force constants are from frozen waves at 4 distinct wavevectors, on a superlattice that is at least 15 Å across.", "The LO–TO splitting is from Born charges and ε∞ found by perturbation theory in our DFT code with r²SCAN.", "The optical frequencies at Γ are without the shift of the longitudinal modes.", "The sums over the modes are given whether or not the crystal survives to each temperature, and leave out anharmonicity and thermal expansion.", "The sums also lack the part of the 4f electrons that are held in the core.", "An instability between the calculated wavevectors could be missed, as could a weak one to a uniform strain.", "The Debye temperature is that of a Debye spectrum with the same mean frequency, and can lie far from the usual one, which rests on the sound waves.", "The dispersion's lines are in the reciprocal axes of the conventional cell, and run from Γ up to the wave that doubles the primitive cell. A point with * is interpolated, which is least sure for the lowest branches, and can make a real mode imaginary. At ζ = 0 the longitudinal modes have their shift for that direction.", "Wavevectors q are in the reciprocal axes of the conventional cell.", "Our tests of these vibrations against measurement had no crystal with a partly filled 4f shell in the core.", "The remaining notes are on the crystal's structure and ground state.", "Pr is calculated as trivalent, with its 4f electrons held in the core, so their moment and levels are left out. Its PAW file is pslibrary's, regenerated with an added f projector that was set by agreement with VASP.", "The gap in r²SCAN is typically 20 to 30% too narrow, by our tests."], "values": {"has_imaginary_modes": false, "highest_frequency_cm-1": 396, "optical_frequencies_at_gamma_cm-1": [62, 66, 66, 74, 74, 75, 75, 76, 80, 88, 95, 95, 100, 117, 117, 118, 126, 126, 126, 127, 129, 135, 135, 146, 151, 151, 151, 156, 157, 157, 159, 170, 175, 175, 190, 193, 208, 212, 212, 215, 219, 248, 248, 317, 317, 348, 348, 363, 370, 379, 380], "highest_longitudinal_frequency_at_gamma_cm-1": 396, "frequencies_at_zone_boundary_cm-1": {"q = (0, 0, 1)": [50, 50, 62, 62, 64, 70, 70, 74, 80, 83, 85, 85, 87, 93, 93, 100, 105, 105, 121, 123, 123, 127, 132, 132, 133, 138, 138, 141, 148, 158, 158, 163, 165, 166, 180, 187, 187, 188, 196, 200, 212, 212, 212, 232, 252, 252, 316, 316, 347, 347, 357, 384, 389, 393], "q = (1/2, 0, 1/2)": [51, 51, 59, 59, 69, 69, 78, 78, 80, 80, 83, 83, 91, 91, 98, 98, 112, 112, 113, 113, 119, 119, 128, 128, 143, 143, 145, 145, 146, 146, 163, 163, 166, 166, 178, 178, 184, 184, 201, 201, 213, 213, 236, 236, 248, 248, 316, 316, 352, 352, 370, 370, 383, 383], "q = (1/2, 1/2, 0)": [59, 59, 60, 63, 63, 67, 68, 71, 76, 77, 81, 82, 82, 101, 111, 111, 112, 112, 114, 116, 116, 119, 122, 125, 129, 138, 141, 145, 154, 155, 155, 158, 165, 176, 178, 181, 182, 188, 189, 204, 208, 222, 232, 232, 248, 261, 315, 315, 345, 345, 361, 375, 380, 393]}, "dispersion_cm-1": {"(ζ, 0, 0)": {"ζ = 0": [0, 0, 0, 62, 66, 66, 74, 74, 75, 75, 76, 80, 88, 95, 95, 100, 117, 117, 118, 126, 126, 127, 127, 129, 135, 146, 151, 151, 151, 155, 156, 157, 159, 170, 175, 175, 187, 190, 193, 208, 212, 215, 219, 246, 248, 259, 317, 317, 348, 363, 368, 370, 379, 380], "ζ = 1/2*": [47, 52, 59, 65, 67, 70, 76, 77, 79, 81, 83, 85, 91, 91, 97, 100, 103, 109, 114, 116, 118, 123, 124, 135, 139, 143, 143, 146, 149, 150, 152, 165, 165, 167, 182, 183, 184, 185, 194, 203, 209, 217, 234, 238, 241, 255, 316, 316, 352, 355, 361, 376, 380, 386], "ζ = 1": [50, 50, 62, 62, 64, 70, 70, 74, 80, 83, 85, 85, 87, 93, 93, 100, 105, 105, 121, 123, 123, 127, 132, 132, 133, 138, 138, 141, 148, 158, 158, 163, 165, 166, 180, 187, 187, 188, 196, 200, 212, 212, 212, 232, 252, 252, 316, 316, 347, 347, 357, 384, 389, 393]}, "(ζ, ζ, 0)": {"ζ = 0": [0, 0, 0, 62, 66, 66, 74, 74, 75, 75, 76, 80, 88, 95, 95, 100, 117, 117, 118, 126, 126, 127, 127, 129, 135, 146, 151, 151, 151, 155, 156, 157, 159, 170, 175, 175, 187, 190, 193, 208, 212, 215, 219, 246, 248, 259, 317, 317, 348, 363, 368, 370, 379, 380], "ζ = 1/4*": [35, 38, 62, 63, 63, 66, 69, 74, 77, 80, 83, 86, 91, 92, 93, 108, 108, 113, 113, 119, 121, 123, 128, 128, 131, 136, 138, 149, 150, 152, 158, 165, 173, 173, 175, 181, 183, 186, 191, 209, 212, 216, 224, 241, 247, 261, 316, 316, 347, 356, 362, 372, 380, 387], "ζ = 1/2": [59, 59, 60, 63, 63, 67, 68, 71, 76, 77, 81, 82, 82, 101, 111, 111, 112, 112, 114, 116, 116, 119, 122, 125, 129, 138, 141, 145, 154, 155, 155, 158, 165, 176, 178, 181, 182, 188, 189, 204, 208, 222, 232, 232, 248, 261, 315, 315, 345, 345, 361, 375, 380, 393]}, "(0, 0, ζ)": {"ζ = 0": [0, 0, 0, 62, 66, 66, 74, 74, 75, 75, 80, 86, 88, 95, 95, 100, 117, 117, 118, 126, 126, 126, 127, 129, 135, 135, 148, 151, 151, 151, 155, 157, 157, 170, 175, 175, 189, 193, 208, 212, 212, 215, 219, 228, 248, 248, 317, 317, 348, 348, 370, 379, 380, 396], "ζ = 1/2*": [32, 32, 57, 63, 68, 68, 69, 69, 80, 80, 80, 86, 88, 90, 95, 95, 111, 111, 124, 126, 126, 127, 128, 134, 134, 135, 145, 145, 148, 155, 155, 155, 165, 173, 180, 182, 182, 186, 205, 208, 212, 212, 215, 231, 250, 250, 316, 316, 347, 347, 362, 382, 385, 395], "ζ = 1": [50, 50, 62, 62, 64, 70, 70, 74, 80, 83, 85, 85, 87, 93, 93, 100, 105, 105, 121, 123, 123, 127, 132, 132, 133, 138, 138, 141, 148, 158, 158, 163, 165, 166, 180, 187, 187, 188, 196, 200, 212, 212, 212, 232, 252, 252, 316, 316, 347, 347, 357, 384, 389, 393]}}, "density_of_states": {"bin_width_cm-1": 20, "percent_of_modes": [0, 1, 4, 13, 10, 10, 9, 11, 7, 7, 6, 3, 4, 0, 0, 4, 0, 4, 3, 4]}, "mean_frequency_cm-1": 167, "mean_frequency_by_element_cm-1": {"Ba": 72, "Pr": 110, "Zn": 159, "S": 211}, "debye_temperature_of_the_mean_frequency_K": 321, "widest_gap_cm-1": 54, "branch_groups": [{"branches": 46, "range_cm-1": [0, 261], "kinetic_energy_percent": {"S": 50, "Pr": 26, "Ba": 13, "Zn": 11}}, {"branches": 2, "range_cm-1": [315, 317], "kinetic_energy_percent": {"S": 88, "Zn": 11}}, {"branches": 6, "range_cm-1": [345, 396], "kinetic_energy_percent": {"S": 90}}], "zero_point_energy_meV_per_atom": 31.1, "vibrational_free_energy_meV_per_atom": {"50 K": 30, "100 K": 26, "200 K": 6, "298 K": -26, "600 K": -164, "1000 K": -407}, "vibrational_entropy_J_per_K_mol_atoms": {"50 K": 4.2, "100 K": 12.7, "200 K": 26.0, "298 K": 35.0, "600 K": 51.8, "1000 K": 64.4}, "isochoric_heat_capacity_J_per_K_mol_atoms": {"50 K": 8.3, "100 K": 16.1, "200 K": 21.7, "298 K": 23.3, "600 K": 24.5, "1000 K": 24.8}, "isochoric_specific_heat_at_298_K_J_per_g_K": 0.325, "mean_on_site_force_constant_N_per_m": {"Ba": 46, "Pr": 118, "Zn": 122, "S": 101}, "rms_displacement_along_one_axis_at_298_K_Å": {"Ba": 0.112, "Pr": 0.085, "Zn": 0.095, "S": 0.103}, "rms_displacement_along_one_axis_at_0_K_Å": {"Ba": 0.043, "Pr": 0.036, "Zn": 0.045, "S": 0.056}, "rms_displacement_by_axis_at_298_K_Å": {"Ba": {"c": 0.113, "perpendicular to c": 0.111}, "Pr": {"c": 0.091, "perpendicular to c": 0.083}, "Zn": {"c": 0.078, "perpendicular to c": 0.103}, "S": {"c": 0.1, "perpendicular to c": 0.104}}}, "structure": {"cell": {"a": 7.947, "c": 13.659}, "sites": [["Ba", "4a", 0, 0, 0.25], ["Pr", "8h", 0.1621, 0.6621, 0], ["Zn", "4b", 0, 0.5, 0.25], ["S", "4c", 0, 0, 0], ["S", "16l", 0.1488, 0.6488, 0.3646]], "relaxed_in": "r²SCAN", "starting_structure": "a measured one from the Crystallography Open Database"}, "ground_state": {"method": "r²SCAN", "program": "our DFT code", "energy_above_hull_meV_per_atom": 5, "magnetic_order_without_4f_moments": "none"}, "notes_on_the_results": {"notes": ["The zone's boundary is listed only where a wave doubles the cell. The softest mode there has 60% of its kinetic energy on Pr, 21% on S and 10% on Zn, and moves the atoms mostly perpendicular to c. Pr moves furthest."]}, "run_times": {"this_property": ["Our DFT code, r²SCAN single point (18 atoms, 4×4×4 k-mesh): 20 s on 4 vCPUs (AMD EPYC).", "Our DFT code, r²SCAN single point, 41 runs: from 12 s (18 atoms, 4×4×4 k-mesh) to 61 s (36 atoms, 32 k-points) on 16 vCPUs (AMD EPYC), summing to 23 min.", "Our DFT code, r²SCAN DFPT permittivity and Born charges with their ground state (18 atoms, 32 k-points, 32-point k-mesh for the field's response in a reduced basis): 2.3 min on 16 vCPUs (AMD EPYC).", "phonopy, phonon spectrum and thermal properties from given force constants (18 atoms): 3 s on 4 vCPUs (AMD EPYC).", "phonopy, phonon density of states from given force constants (18 atoms): 2 s on 4 vCPUs (AMD EPYC).", "phonopy, phonon dispersion from given force constants (18 atoms): 2 s on 4 vCPUs (AMD EPYC).", "Together these used 6.7 vCPU-hours."]}}